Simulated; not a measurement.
{"material": "amorphous Zn₀.₇Ti₀.₃O₁.₁₁N₀.₁₂ on monolayer MoTe₂", "family": "amorphous insulators on monolayer channels", "design": {"channel": "MoTe2", "host": "Zn", "guest": "Ti", "share": 0.3, "nitrogen": 0.1}, "what": "one cell of amorphous Zn₀.₇Ti₀.₃O₁.₁₁N₀.₁₂", "formula": "Ti17Zn40N8O62", "method": "Quenched from the melt with the learned potential PET-MAD, which also gave the vibrations, and relaxed with its cell in r²SCAN (our DFT code). The gap with vibrations is from one snapshot, so its difference from the gap at rest is noisy. A gap is at Γ. It passes over one filled level for every 20 anions, and up to as many empty ones that are spread over fewer than ten atoms. The optical permittivity is from r²SCAN in VASP.", "check_against_measurements": {"summary": "This method failed its check, against 20 barriers for holes by photoemission on MoS₂ and WS₂ of one or more layers. A change of insulator was 1.31 eV off (root mean square), where 0.5 was allowed and predicting no change gives 1.28. The values were 1.0 eV off, and the worst, one each of TiO₂ and ZnO, 2.5 eV. Three changes of channel on silica were 0.95 eV off, against 0.57. Six conduction edges by internal photoemission were from 0.4 eV too low to 1.4 eV too high. These figures are from before hydrogen was tethered to the anions in the melt. The channel's gap, which the barrier for electrons subtracts, is unchecked, as are the density, the permittivity and the bonds.", "properties": {}}, "caveats": ["By our own rule, a cell is partly crystallised if its cations' strongest Bragg peak is over half a perfect crystal's. Glassy ones have 0.15 to 0.4 of it, and some lie between.", "The hybrid's gaps of these glasses can miss those of real films by about 2 eV either way. Silica's is 9.9 eV against a measured 8.9 (Afanas'ev and Stesmans, 2000)."], "quench_ps": 15.6, "partly_crystallised": false, "density_g_cm3": 4.75, "optical_permittivity_zz": 4.475, "gap_ev": {"r2scan": 2.638, "hse06": 3.673, "dielectric_dependent_pbe0": 4.172, "dielectric_dependent_pbe0_with_vibrations": 3.983}, "cations": {"Ti": {"anions_around": 5.059, "median_bond_angstrom": 1.892}, "Zn": {"anions_around": 3.975, "median_bond_angstrom": 1.994}}, "largest_force_left_ev_angstrom": 0.044, "structure_from_learned_potential": {"lattice_angstrom": [[11.675, 0.0, 0.0], [0.0, 11.675, 0.0], [0.0, 0.0, 11.675]], "sites_fractional": [["Zn", 0.3934, 0.4945, 0.9122], ["Zn", 0.4196, 0.7296, 0.1703], ["Zn", 0.5353, 0.4344, 0.1031], ["O", 0.1693, 0.4913, 0.5885], ["O", 0.5513, 0.1006, 0.3094], ["O", 0.7198, 0.7773, 0.8943], ["Ti", 0.8931, 0.467, 0.756], ["O", 0.1585, 0.7944, 0.8986], ["N", 0.7882, 0.6856, 0.3188], ["O", 0.4558, 0.9149, 0.505], ["Zn", 0.2137, 0.1907, 0.3874], ["Zn", 0.6706, 0.6331, 0.9686], ["O", 0.9158, 0.4956, 0.2338], ["N", 0.3666, 0.4489, 0.0707], ["Zn", 0.7813, 0.3888, 0.0172], ["Zn", 0.7939, 0.9092, 0.2915], ["Zn", 0.132, 0.7961, 0.0761], ["O", 0.9628, 0.2147, 0.917], ["Zn", 0.6946, 0.0893, 0.3983], ["O", 0.6407, 0.5073, 0.2144], ["Zn", 0.8936, 0.3807, 0.4769], ["Zn", 0.715, 0.7302, 0.4578], ["O", 0.5685, 0.7261, 0.0865], ["Ti", 0.1469, 0.3413, 0.6411], ["O", 0.1626, 0.2437, 0.0341], ["O", 0.8051, 0.1603, 0.7111], ["O", 0.9826, 0.8497, 0.7612], ["O", 0.5679, 0.0091, 0.9703], ["Zn", 0.3822, 0.2514, 0.7905], ["O", 0.6609, 0.5404, 0.7482], ["O", 0.1182, 0.6606, 0.7066], ["Zn", 0.6838, 0.4927, 0.5754], ["O", 0.8199, 0.0332, 0.9126], ["Zn", 0.1026, 0.2143, 0.8293], ["O", 0.5044, 0.2611, 0.124], ["Zn", 0.569, 0.2972, 0.4972], ["O", 0.7969, 0.3673, 0.8399], ["N", 0.3371, 0.6134, 0.8207], ["O", 0.8901, 0.6227, 0.7897], ["O", 0.029, 0.4042, 0.7473], ["O", 0.2322, 0.3066, 0.766], ["Ti", 0.627, 0.3963, 0.7999], ["Zn", 0.7161, 0.7023, 0.7403], ["O", 0.7444, 0.4267, 0.4147], ["Zn", 0.3304, 0.2892, 0.0404], ["Zn", 0.2288, 0.6419, 0.9411], ["Zn", 0.2916, 0.9748, 0.2451], ["Zn", 0.524, 0.5067, 0.3474], ["O", 0.4768, 0.3759, 0.842], ["Ti", 0.7759, 0.522, 0.2975], ["Ti", 0.8097, 0.1889, 0.8646], ["Zn", 0.6875, 0.9373, 0.8672], ["O", 0.9427, 0.4047, 0.0423], ["O", 0.2177, 0.9344, 0.6353], ["Zn", 0.925, 0.8295, 0.6019], ["Zn", 0.0677, 0.6125, 0.527], ["O", 0.5529, 0.751, 0.6869], ["O", 0.7381, 0.91, 0.1307], ["Ti", 0.0726, 0.4343, 0.2888], ["O", 0.4022, 0.5969, 0.2718], ["O", 0.2335, 0.4386, 0.3177], ["Zn", 0.6071, 0.8833, 0.5933], ["Ti", 0.6237, 0.1419, 0.6905], ["O", 0.9785, 0.9902, 0.5526], ["O", 0.3589, 0.1566, 0.9435], ["O", 0.8223, 0.6385, 0.0626], ["Ti", 0.0133, 0.2641, 0.0655], ["Ti", 0.976, 0.579, 0.0896], ["O", 0.0892, 0.0887, 0.3705], ["Ti", 0.3101, 0.8642, 0.5223], ["Zn", 0.1058, 0.0517, 0.6503], ["N", 0.024, 0.7605, 0.4743], ["O", 0.1902, 0.9606, 0.1136], ["O", 0.0565, 0.6123, 0.9545], ["Zn", 0.9771, 0.9731, 0.8826], ["Zn", 0.5181, 0.9374, 0.3521], ["O", 0.8034, 0.0951, 0.2809], ["Zn", 0.6921, 0.7013, 0.1875], ["O", 0.5984, 0.5998, 0.4734], ["Zn", 0.9514, 0.7365, 0.32], ["Ti", 0.2787, 0.5884, 0.6653], ["N", 0.4722, 0.3454, 0.3781], ["Zn", 0.9049, 0.1424, 0.5854], ["Zn", 0.5867, 0.1756, 0.0058], ["O", 0.9047, 0.2223, 0.4415], ["O", 0.641, 0.1521, 0.5332], ["Zn", 0.4222, 0.7514, 0.7812], ["O", 0.02, 0.4773, 0.4285], ["Ti", 0.9567, 0.1485, 0.3105], ["Ti", 0.0258, 0.7053, 0.8154], ["O", 0.6414, 0.2145, 0.8439], ["Ti", 0.4623, 0.2184, 0.273], ["N", 0.1337, 0.0408, 0.843], ["Ti", 0.2075, 0.9057, 0.7989], ["O", 0.3199, 0.1459, 0.2717], ["O", 0.9624, 0.1235, 0.1342], ["O", 0.0534, 0.2042, 0.6504], ["O", 0.8471, 0.4635, 0.6106], ["Zn", 0.5692, 0.9004, 0.0938], ["O", 0.4404, 0.892, 0.2126], ["O", 0.0235, 0.7031, 0.1729], ["Zn", 0.8335, 0.807, 0.0227], ["O", 0.3903, 0.4978, 0.5935], ["O", 0.0314, 0.2873, 0.2484], ["O", 0.2688, 0.6823, 0.1019], ["O", 0.1221, 0.504, 0.1517], ["Zn", 0.219, 0.0746, 0.9943], ["O", 0.2312, 0.2821, 0.5155], ["O", 0.4666, 0.1337, 0.7177], ["O", 0.6737, 0.9065, 0.4106], ["Ti", 0.2846, 0.5312, 0.1833], ["O", 0.643, 0.9892, 0.716], ["O", 0.7663, 0.7835, 0.6032], ["Ti", 0.0577, 0.9147, 0.4234], ["O", 0.9784, 0.8796, 0.0203], ["Zn", 0.3313, 0.4099, 0.4609], ["O", 0.7509, 0.2207, 0.0345], ["N", 0.3225, 0.7202, 0.5821], ["Zn", 0.4771, 0.6492, 0.5692], ["Zn", 0.4473, 0.0358, 0.856], ["N", 0.9606, 0.9175, 0.2991], ["Zn", 0.7955, 0.0731, 0.103], ["Zn", 0.024, 0.9668, 0.1548], ["O", 0.2263, 0.8998, 0.388], ["O", 0.6415, 0.4695, 0.9756], ["O", 0.6176, 0.3404, 0.6496], ["O", 0.3603, 0.8989, 0.8324]]}, "structure_after_r2scan": {"lattice_angstrom": [[11.754, -0.169, 0.093], [-0.169, 11.553, 0.123], [0.093, 0.123, 11.673]], "sites_fractional": [["Zn", 0.3959, 0.4962, 0.9122], ["Zn", 0.417, 0.7294, 0.1706], ["Zn", 0.5344, 0.4347, 0.1042], ["O", 0.1704, 0.4942, 0.5826], ["O", 0.5521, 0.1013, 0.3097], ["O", 0.7193, 0.7787, 0.8942], ["Ti", 0.894, 0.4705, 0.7504], ["O", 0.1605, 0.7942, 0.9021], ["N", 0.7879, 0.6814, 0.3215], ["O", 0.4534, 0.9244, 0.5048], ["Zn", 0.216, 0.1961, 0.3839], ["Zn", 0.6712, 0.6327, 0.972], ["O", 0.9109, 0.4898, 0.2386], ["N", 0.3674, 0.448, 0.0733], ["Zn", 0.7827, 0.3887, 0.0154], ["Zn", 0.7921, 0.9085, 0.2924], ["Zn", 0.1338, 0.7937, 0.0782], ["O", 0.9616, 0.2193, 0.9163], ["Zn", 0.6938, 0.091, 0.3964], ["O", 0.6396, 0.5063, 0.2173], ["Zn", 0.8861, 0.373, 0.4811], ["Zn", 0.718, 0.7315, 0.4603], ["O", 0.5695, 0.7234, 0.0914], ["Ti", 0.1461, 0.3418, 0.6384], ["O", 0.1626, 0.2431, 0.0305], ["O", 0.8036, 0.1687, 0.7087], ["O", 0.9947, 0.8493, 0.761], ["O", 0.5671, 0.0076, 0.9679], ["Zn", 0.3793, 0.2545, 0.7857], ["O", 0.6616, 0.5435, 0.7482], ["O", 0.1222, 0.6582, 0.7105], ["Zn", 0.6848, 0.4999, 0.5799], ["O", 0.8225, 0.032, 0.9063], ["Zn", 0.1027, 0.2147, 0.8307], ["O", 0.5057, 0.2605, 0.1229], ["Zn", 0.5912, 0.3078, 0.4834], ["O", 0.7975, 0.3712, 0.8391], ["N", 0.3347, 0.6137, 0.8218], ["O", 0.8925, 0.6235, 0.7935], ["O", 0.0267, 0.406, 0.7399], ["O", 0.2312, 0.3115, 0.7637], ["Ti", 0.6271, 0.3954, 0.801], ["Zn", 0.7117, 0.7077, 0.741], ["O", 0.7359, 0.4133, 0.419], ["Zn", 0.3321, 0.2867, 0.0415], ["Zn", 0.2278, 0.6394, 0.9437], ["Zn", 0.2919, 0.9749, 0.243], ["Zn", 0.5192, 0.5113, 0.3472], ["O", 0.4771, 0.3761, 0.8441], ["Ti", 0.7726, 0.516, 0.3012], ["Ti", 0.8109, 0.1908, 0.8633], ["Zn", 0.6858, 0.9401, 0.8627], ["O", 0.9416, 0.4048, 0.046], ["O", 0.2167, 0.9374, 0.6319], ["Zn", 0.9298, 0.8243, 0.6064], ["Zn", 0.0661, 0.6075, 0.5232], ["O", 0.5526, 0.754, 0.6853], ["O", 0.7375, 0.9084, 0.1316], ["Ti", 0.0726, 0.4274, 0.2912], ["O", 0.397, 0.5966, 0.276], ["O", 0.2318, 0.4264, 0.3171], ["Zn", 0.6054, 0.8897, 0.59], ["Ti", 0.6238, 0.1504, 0.6867], ["O", 0.9808, 0.988, 0.5543], ["O", 0.3602, 0.1567, 0.9434], ["O", 0.8222, 0.6375, 0.0661], ["Ti", 0.0147, 0.2644, 0.0652], ["Ti", 0.9717, 0.5774, 0.0946], ["O", 0.0927, 0.0893, 0.3716], ["Ti", 0.3096, 0.8683, 0.5214], ["Zn", 0.1093, 0.055, 0.6469], ["N", 0.0255, 0.7587, 0.4754], ["O", 0.1893, 0.9587, 0.1148], ["O", 0.0561, 0.6096, 0.9591], ["Zn", 0.9776, 0.9726, 0.8814], ["Zn", 0.5166, 0.9355, 0.3503], ["O", 0.8016, 0.0936, 0.2785], ["Zn", 0.6906, 0.6963, 0.1915], ["O", 0.5974, 0.5993, 0.4744], ["Zn", 0.9502, 0.7369, 0.3233], ["Ti", 0.2767, 0.5892, 0.6663], ["N", 0.4743, 0.345, 0.3776], ["Zn", 0.9043, 0.1361, 0.587], ["Zn", 0.584, 0.1756, 0.0046], ["O", 0.9048, 0.2154, 0.4398], ["O", 0.6482, 0.1587, 0.5295], ["Zn", 0.418, 0.7563, 0.7763], ["O", 0.0184, 0.4679, 0.4303], ["Ti", 0.957, 0.139, 0.3104], ["Ti", 0.0303, 0.7027, 0.8189], ["O", 0.6417, 0.2159, 0.8429], ["Ti", 0.4638, 0.2185, 0.2737], ["N", 0.1355, 0.0428, 0.8415], ["Ti", 0.2055, 0.9075, 0.7965], ["O", 0.3211, 0.146, 0.2703], ["O", 0.9614, 0.1201, 0.1309], ["O", 0.0507, 0.2039, 0.6513], ["O", 0.8482, 0.4756, 0.604], ["Zn", 0.5707, 0.8989, 0.0937], ["O", 0.4395, 0.892, 0.2126], ["O", 0.0232, 0.7013, 0.1775], ["Zn", 0.8302, 0.8087, 0.0222], ["O", 0.387, 0.4966, 0.5975], ["O", 0.0303, 0.2815, 0.2449], ["O", 0.2691, 0.6804, 0.1028], ["O", 0.1209, 0.504, 0.1563], ["Zn", 0.2174, 0.0738, 0.9921], ["O", 0.2319, 0.279, 0.5179], ["O", 0.4674, 0.1401, 0.7158], ["O", 0.6685, 0.9033, 0.4122], ["Ti", 0.2836, 0.5274, 0.1846], ["O", 0.6401, 0.9942, 0.7132], ["O", 0.7699, 0.7858, 0.6035], ["Ti", 0.0582, 0.9167, 0.4247], ["O", 0.9778, 0.877, 0.0201], ["Zn", 0.3385, 0.4045, 0.4645], ["O", 0.7492, 0.2173, 0.0304], ["N", 0.3262, 0.7233, 0.5843], ["Zn", 0.4787, 0.6469, 0.5737], ["Zn", 0.449, 0.039, 0.8552], ["N", 0.9576, 0.9265, 0.3034], ["Zn", 0.7953, 0.0732, 0.1028], ["Zn", 0.0228, 0.9637, 0.1528], ["O", 0.2256, 0.8997, 0.3877], ["O", 0.6432, 0.4675, 0.9766], ["O", 0.6201, 0.3419, 0.6503], ["O", 0.3575, 0.9033, 0.8254]]}, "run_times": ["r²SCAN and HSE06 on the channel in our DFT code, 2 runs (3 to 12 atoms): 17 to 235 s each on 16 vCPUs (AMD EPYC, Intel Xeon).", "melt, quench and vibrations of the glass with PET-MAD, 6 runs (127 atoms): 1,674 to 3,552 s each on 4 vCPUs (AMD EPYC, Intel Xeon).", "r²SCAN relaxation of the glass in our DFT code, 6 runs (127 atoms): 300 to 844 s each on 16 vCPUs (AMD EPYC, Intel Xeon).", "levels of the glass in our DFT code, once with HSE06 and twice with dielectric-dependent PBE0, 6 runs (127 atoms): 489 to 1,199 s each on 16 vCPUs (AMD EPYC, Intel Xeon).", "melt and quench of the film with PET-MAD, 16 runs (184 atoms): 2,825 to 3,711 s each on 4 vCPUs (AMD EPYC).", "relaxation of the sheet on the film with PET-MAD and D3, 16 runs (220 atoms): 609 to 1,200 s each on 4 vCPUs (AMD EPYC).", "r²SCAN+rVV10 relaxation of the stack in our DFT code, 16 runs (220 atoms): 137 to 630 s each on 16 vCPUs (AMD EPYC, Intel Xeon)."]}